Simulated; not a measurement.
{"formula": "EuGdAl3O7", "space_group": "P2_1", "property": "electric field gradients and quadrupole couplings", "method": {"name": "r²SCAN", "program": "dft", "known_error": "In our tests on 74 crystals, none a known magnet or with a U, 83 quadrupole couplings lay typically 10% from the measured ones, but small ones can be far off, and in four salts with nearly degenerate d orbitals Fe's Mössbauer splittings were mostly 1.6 to 3 times too large."}, "notes": ["The gradients are for atoms at rest. Vzz is the tensor's principal value of largest size. A coupling is the size of eQVzz/h, for the isotope's tabulated quadrupole moment Q (Stone, IAEA, INDC(NDS)-0833, 2021). A site's number counts its element's sites in the structure's order.", "Spin–orbit coupling is left out, which can move the gradients at and beside Eu and Gd. In our tests it moved some heavy elements' by next to nothing, and Bi's in Bi₂Se₃ by over half.", "The gradient at Gd is less sure than the known error says: in our tests on three metals, Gd's was 0.4 to 1.6 times the measured one.", "We haven't compared a gradient at Eu with measurement, so the known error doesn't cover it.", "The gradients are those of the magnetic state, whose order, uneven filling of the orbitals or slight distortion can give a site a gradient or an asymmetry that the structure's symmetry forbids. Where it makes a site's atoms differ, the largest is given. An NQR line leaves out the hyperfine field of that order, which would split it.", "The remaining notes are on the crystal's structure and ground state.", "r²SCAN can make the volume of a compound of divalent Eu 5% too small.", "r²SCAN puts europium's filled 4f states too high, so the real gap may be much wider than r²SCAN's.", "r²SCAN can choose the wrong magnetic order, or give one to a crystal that really has none."], "caution": "Some of these results are doubtful; see the notes after them.", "structure": {"cell": {"a": 5.129, "b": 7.788, "c": 7.82, "beta": 90.61}, "sites": [["Eu", "2a", 0.0094, 0, 0.0863], ["Gd", "2a", 0.0105, 0.3274, 0.4063], ["Al", "2a", 0.4591, 0.522, 0.5971], ["Al", "2a", 0.4628, 0.8087, 0.8833], ["Al", "2a", 0.4966, 0.1648, 0.7461], ["O", "2a", 0.2011, 0.3051, 0.1345], ["O", "2a", 0.203, 0.0227, 0.41], ["O", "2a", 0.2884, 0.5797, 0.4071], ["O", "2a", 0.2978, 0.9978, 0.8194], ["O", "2a", 0.3087, 0.3239, 0.6421], ["O", "2a", 0.3176, 0.6651, 0.7395], ["O", "2a", 0.3325, 0.757, 0.0829]], "relaxed_in": "r²SCAN", "starting_structure": "a guess, made by putting other elements into another crystal's structure, and relaxing or resizing it with learned potentials"}, "values": {"sites": {"Eu": {"Vzz_1e21_V_per_m2": -20.5, "asymmetry": 0.19, "isotope": "151Eu", "quadrupole_coupling_size_MHz": 447, "highest_NQR_line_MHz": 133}, "Gd": {"Vzz_1e21_V_per_m2": -20.4, "asymmetry": 0.22, "isotope": "155Gd", "quadrupole_coupling_size_MHz": 627, "highest_NQR_line_MHz": 316}, "Al1": {"Vzz_1e21_V_per_m2": -2.01, "asymmetry": 0.32, "Vzz_axis": "along a (towards a neighbouring O)", "isotope": "27Al", "quadrupole_coupling_size_MHz": 7.14, "highest_NQR_line_MHz": 2.1}, "Al2": {"Vzz_1e21_V_per_m2": -1.68, "asymmetry": 0.63, "Vzz_axis": "towards a neighbouring O", "isotope": "27Al", "quadrupole_coupling_size_MHz": 5.97, "highest_NQR_line_MHz": 1.68}, "Al3": {"Vzz_1e21_V_per_m2": 0.77, "asymmetry": 0.29, "Vzz_axis": "at 72° to its shortest bond (to O)", "isotope": "27Al", "quadrupole_coupling_size_MHz": 2.73, "highest_NQR_line_MHz": 0.805}, "O1": {"Vzz_1e21_V_per_m2": 1.64, "asymmetry": 0.52, "isotope": "17O", "quadrupole_coupling_size_MHz": 1.02, "highest_NQR_line_MHz": 0.291}, "O2": {"Vzz_1e21_V_per_m2": 1.44, "asymmetry": 0.96, "isotope": "17O", "quadrupole_coupling_size_MHz": 0.893, "highest_NQR_line_MHz": 0.238}, "O3": {"Vzz_1e21_V_per_m2": -1.49, "asymmetry": 0.35, "isotope": "17O", "quadrupole_coupling_size_MHz": 0.92, "highest_NQR_line_MHz": 0.27}, "O4": {"Vzz_1e21_V_per_m2": -1.63, "asymmetry": 0.44, "isotope": "17O", "quadrupole_coupling_size_MHz": 1.01, "highest_NQR_line_MHz": 0.292}, "O5": {"Vzz_1e21_V_per_m2": -1.6, "asymmetry": 0.83, "isotope": "17O", "quadrupole_coupling_size_MHz": 0.991, "highest_NQR_line_MHz": 0.27}, "O6": {"Vzz_1e21_V_per_m2": -1.06, "asymmetry": 0.69, "isotope": "17O", "quadrupole_coupling_size_MHz": 0.655, "highest_NQR_line_MHz": 0.183}, "O7": {"Vzz_1e21_V_per_m2": 1.8, "asymmetry": 0.6, "isotope": "17O", "quadrupole_coupling_size_MHz": 1.11, "highest_NQR_line_MHz": 0.314}}}, "ground_state": {"method": "r²SCAN", "program": "dft", "energy_above_hull_meV_per_atom": 8, "magnetic_order": "ferrimagnetic"}, "notes_on_the_results": {"notes": ["Where the asymmetry is near 1, Vzz's sign and axis say little."]}, "run_times": {"this_property": ["r²SCAN single point with electric field gradients, with its SCF unconverged (24 atoms, 300 k-points, spin-polarised): 13 min on 16 vCPUs (Intel Xeon).", "r²SCAN single point with electric field gradients (24 atoms, 300 k-points, spin-polarised): 5.5 min on 16 vCPUs (Intel Xeon).", "r²SCAN single point, with its SCF unconverged (24 atoms, 300 k-points, spin-polarised): 18 min on 16 vCPUs (Intel Xeon).", "r²SCAN single point (24 atoms, 300 k-points, spin-polarised): 22 min on 32 vCPUs (Intel Xeon).", "Together these used 21 vCPU-hours."]}}